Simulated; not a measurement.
{"formula": "AgInTeS", "space_group": "Cc", "property": "point defect", "of": {"defect": "S vacancy"}, "method": {"name": "DD-RSH-CAM supercell at one k-point, with the atoms held where r²SCAN+rVV10 left them after a search in PBEsol, and corrected for its size", "program": "VASP 6.6.1, with our DFT code for the band gap and the permittivities, and pydefect 0.10.1 for the correction", "known_error": "Seven anion vacancies' levels were 0.2 eV from measured ones on average."}, "notes": ["Charges from +2 to −2 were calculated, in a supercell of 48 atoms whose images lie 11.4 Å apart. There, at one mean-value k-point, away from Γ, VASP relaxed 13 defect structures with PBEsol, and then, with r²SCAN+rVV10, the best at each charge that the defect held. A relaxation stops, often at its first step in the second functional, once it is predicted to gain under 4 meV more in the first or 8 meV in the second, and that gain is counted. One that runs out of steps may have up to 50 meV left. The size correction (after Kumagai and Oba) uses a static permittivity of 10.8 to 12.1 by axis.", "The remaining notes are on the crystal's structure and ground state.", "r²SCAN+rVV10 puts Cu's and Ag's filled d levels too high, so such a compound's gap is typically 0.6 to 1.1 eV too narrow, and can close."], "caution": "Some of these results are doubtful; see the notes after them.", "values": {"host_band_gap_eV": 1.44, "stable_charges": [2, 0, -1], "transition_levels": [{"charges": "+2/0", "above_valence_band_eV": 0.35, "below_conduction_band_eV": 1.08}, {"charges": "0/-1", "above_valence_band_eV": 1.26, "below_conduction_band_eV": 0.18}]}, "structure": {"cell": {"a": 8.691, "b": 8.729, "c": 7.32, "beta": 124.99}, "sites": [["Ag", "4a", 0, 0.1568, 0], ["In", "4a", 0.0345, 0.3861, 0.5001], ["Te", "4a", 0.1433, 0.1172, 0.7469], ["S", "4a", 0.1464, 0.3856, 0.2531]], "relaxed_in": "r²SCAN+rVV10", "starting_structure": "a calculated one from the Open Quantum Materials Database"}, "ground_state": {"method": "r²SCAN+rVV10", "program": "our DFT code", "energy_above_hull_meV_per_atom": 34, "magnetic_order": "none"}, "repeats": [{"of": "the study of a defect in DD-RSH-CAM", "report": ["Our DFT code repeated one DD-RSH-CAM run for each charge that counts, on the structure that was picked from VASP's runs, with its own PAW files. Counting from the valence-band top, it has (+2/0) at 0.28 eV (0.35 eV); (0/−1) at 1.27 eV (1.26 eV). VASP's values are in brackets. The gap, the step from the supercell's k-point to the true valence-band top and the permittivity weren't repeated. Our DFT code's orbitals weren't examined, so VASP's runs decide which states count."], "run_times": {"this_calculation": ["Our DFT code, DD-RSH-CAM single point, 6 runs (1 k-point): from 4.3 min (48 atoms) to 27 min (47 atoms, spin-polarised, charged cell) on 16 vCPUs, summing to 78 min.", "pydefect, finite-size charge corrections, 4 runs: 2 s each on 4 vCPUs (Intel Xeon), summing to 8 s.", "Our DFT code, r²SCAN+rVV10 single point with band energies (8 atoms, 80 k-points, bands at 26 k-points): 20 s on 4 vCPUs (Intel Xeon).", "Together these used 21 vCPU-hours."]}}], "notes_on_the_results": {"notes": ["VASP then ran DD-RSH-CAM on five of the defect's structures and on the perfect cell, with the atoms held. Those are the states that were stable in r²SCAN or might become so, and the hybrid hasn't tested any other charge. The valence-band top is the perfect cell's highest level, moved by r²SCAN's step from its k-point to the true top, and the gap of 1.4 eV is DD-RSH-CAM's by our DFT code. These values leave out spin–orbit coupling, which narrows the ground state's gap by 0.05 eV. DD-RSH-CAM's share of exact exchange falls from 100% at short range to 12% at long range, which is the inverse of the crystal's electronic permittivity, and is half way between at 0.4 Å.", "As the Fermi level rises through the gap, the defect's charge goes from +2 to 0, then −1. (+2/0) lies 0.35 eV above the valence-band top and 1.08 eV below the conduction-band bottom. It takes more than one electron at once (negative U), and there the charge +1 lies 1.07 eV higher. (0/−1) lies 1.26 eV above the valence-band top and 0.18 eV below the conduction-band bottom.", "Counting from the valence-band top, the study from r²SCAN+rVV10's energies, in HSE06's gap of 1.2 eV, has (0/−1) at 1.04 eV. That puts (0/−1) 0.11 eV below HSE06's conduction-band bottom.", "At a charge of +2, its 2 nearest In (at first 2.50 Å away) move about 0.85 Å outwards, and its 2 nearest Ag (at first 2.52 to 2.55 Å away) move about 0.9 Å outwards. At a charge of 0, its 2 nearest In (at first 2.50 Å away) move about 0.45 Å inwards, and its 2 nearest Ag (at first 2.52 to 2.55 Å away) move about 0.8 Å inwards. At a charge of −1, with one unpaired electron and 50% of the atoms' spin on two In and one Te, its 2 nearest In (at first 2.50 Å away) move about 0.45 Å inwards, and its 2 nearest Ag (at first 2.52 to 2.55 Å away) move about 0.75 Å inwards.", "Not every starting structure settled in the search for a distortion that traps an electron at a charge of +2, so a lower state at a charge of +1 may have been missed."]}, "run_times": {"this_property": ["Our DFT code, r²SCAN DFPT permittivity and Born charges with their ground state (8 atoms, 180 k-points, further k-points of its own for the field's response): 2.2 min on 16 vCPUs (AMD EPYC).", "Our DFT code, RPA@r²SCAN dielectric matrix at one q-point with its ground state (8 atoms, 4 k-points, 949 empty bands, 150 eV screening cutoff): 39 s on 16 vCPUs (Intel Xeon).", "Our DFT code, DD-RSH-CAM single point (8 atoms, 75 k-points): 1.7 min on 16 vCPUs (AMD EPYC).", "Our DFT code, DD-RSH-CAM's screened stand-in single point with band energies (8 atoms, 75 k-points, bands at 1 k-point): 1.9 min on 16 vCPUs (AMD EPYC).", "Our DFT code, r²SCAN single point, 2 runs (8 atoms): 7 s (45 k-points) and 15 s (180 k-points) on 4 vCPUs (AMD EPYC).", "Our DFT code, r²SCAN single point with band energies (8 atoms, 5×5×5 k-mesh, bands at 171 k-points): 21 s on 16 vCPUs (AMD EPYC).", "Our DFT code, r²SCAN single point with band energies (8 atoms, 5×5×5 k-mesh, bands at 5 k-points): 23 s on 4 vCPUs (AMD EPYC).", "Our DFT code, HSE06 single point with band energies (8 atoms, 75 k-points, bands at 1 k-point): 2.2 min on 16 vCPUs (AMD EPYC).", "Our DFT code, HSE06 single point (8 atoms, 75 k-points): 1.8 min on 16 vCPUs (AMD EPYC).", "Our DFT code, r²SCAN single point with band energies (8 atoms, 80 k-points, bands at 4 k-points): 12 s on 4 vCPUs (AMD EPYC).", "Our DFT code, r²SCAN DFPT Γ-point phonons, permittivity and Born charges with their ground state (8 atoms, 180 k-points, further k-points of its own for the field's response): 2.6 min on 16 vCPUs (AMD EPYC).", "pydefect, finite-size charge corrections, 24 runs: 2 to 4 s each on 4 vCPUs, summing to 63 s.", "Its runs, timed or not, include those on the perfect crystal, and the semilocal search for the defect's structures."]}}